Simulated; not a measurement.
{"reaction": "In(tfac) → In + tfac", "what": "Loss of tfac from (trifluoroacetylacetonato)indium as a radical, in the gas", "ligands": {"tfac": "trifluoroacetylacetonato"}, "about": "Each species is calculated as one uncharged molecule in vacuum, in its lowest form found, whatever its form in a real solid, liquid or vapour. Molecules are chosen to fill series, and some have never been made.", "series": ["Loss of tfac from M(tfac) as a radical, in the gas", "Loss of X from InX as a radical, in the gas"], "method": {"program": "The DFT code, in Gaussian basis sets, with all electrons and scalar relativity (X2C).", "structures": "Shapes, conformers and spins were searched with the learned potential OrbMol-v2. The lowest few of each spin were then relaxed in PBE0-D3(BJ), which also gave the harmonic vibrations. That used x2c-TZVPPall on C and H, and the energies' basis on other atoms.", "energies": "Single points on those structures, each with a search for lower electronic states, in x2c-TZVPPall (quadruple zeta from K on) with added diffuse functions, and with no counterpoise correction. Open shells are unrestricted, and so is a singlet where that lowers it. Each species has the spin that is lowest in ωB97M-V, which is the main method. ωB97M(2) is a double hybrid.", "CCSD(T)": "On restricted Hartree–Fock orbitals, in x2c-TZVPPall, plus MP2's change on going to x2c-QZVPPall with added diffuse functions. Hf to Hg instead have cc-pwCVTZ-PP and cc-pwCVQZ-PP, with core potentials. The valence is correlated, with any shells just under it, and the rest is frozen. It isn't extrapolated to a complete basis.", "thermal_terms": "An ideal gas at 1 bar, of rigid rotors with PBE0-D3(BJ)'s unscaled harmonic vibrations. The entropy of modes under about 100 cm⁻¹ is damped by Grimme's formula. Only one conformer counts, so entropies and free energies of floppy molecules are rough. All the methods share these terms, and the spin–orbit shift.", "charges_and_bond_orders": "Intrinsic charges and spin populations come from the DFT code's own form of intrinsic atomic orbitals, and bond orders are Wiberg–Mayer indices in similar orbitals.", "spin_orbit_coupling": "Only degenerate radicals' first-order lowering is counted, from their PBE0 orbitals, or for a free atom from the DFT code's built-in PBE atom."}, "check_against_measurements": "This reaction counts as unchecked, as the check had too few cases like it. On 36 measured main-group bond enthalpies (nearly all to H, halogens or alkyls, and none of them to Ga or In), ωB97M-V is off by a mean of 10 kJ/mol (3.1%), and passes the marks that were set beforehand.", "check_of_the_search": "Of 139 random reactions that were searched again, with 2.5 times the effort and other random starts, 0 of 263 species and 2 of 32 saddles came out over 4 kJ/mol lower. The largest fall in a barrier was 41 kJ/mol (13%). The reaction enthalpies moved by a mean of 0.1 kJ/mol (0.04%). That leaves out 1 whose repeat hadn't ended.", "doubts": ["In has a degenerate ground state, whose spin–orbit lowering (about 19 kJ/mol to first order) is treated only roughly, and may be missed in part or wholly. Every method shares that error."], "products_less_reactants": {"enthalpy_at_298_K_kJ_per_mol": {"ωB97M-V": 385.4, "PBE0-D3(BJ)": 380.4, "r²SCAN-D4": 388.4, "ωB97M(2)": 392.1, "CCSD(T)": 385.8}, "agreement": "The 5 values agree on its sign. They span 12 kJ/mol, or 3% of ωB97M-V's.", "its_parts_kJ_per_mol": {"ωB97M-V electronic energy": 409.2, "spin–orbit shift": -18.9, "PBE0-D3(BJ) zero-point energy": -6.9, "heating to 298 K": 2.0}, "PBE0-D3(BJ)_entropy_at_298_K_J_per_mol_K": 134, "ωB97M-V_Gibbs_energy_at_1_bar_kJ_per_mol": {"298 K": 345, "500 K": 317, "700 K": 289}, "D3(BJ)_dispersion's_part_of_PBE0's_value_kJ_per_mol": 8.3}, "the_broken_bond_in_PBE0-D3(BJ)": {"ligand": "tfac", "binds": "by 2 of its 2 possible donor atoms", "distances_Å": {"In–O": [2.259, 2.265]}, "sum_of_those_bonds'_orders": 0.8, "ligand's_intrinsic_charge_e": -0.54, "ligand's_Bader_charge_e": -0.79, "electronic_energy_to_part_the_unrelaxed_fragments_kJ_per_mol": 452, "their_relaxation_afterwards_kJ_per_mol": {"the rest": 0, "the ligand": -49}}, "ceilings_on_the_rate": {"method": "A rough ceiling, as no path was searched: the equilibrium constant, times the rate at which the two products would rejoin if every collision of hard spheres 5 Å across did so, and at most kT/h. A barrier to rejoining, a change of spin or the need to line up makes the real rate lower, perhaps by powers of ten. It's the forward rate alone, in the high-pressure limit, so a small molecule at a reactor's pressure can be far slower, and a surface far faster. The rates aren't checked against measurements, and an error of 10 kJ/mol changes one 8-fold at 300 °C. The methods share their entropies, whose error can be tenfold too, and isn't in the spread.", "200 °C": {"log10_of_the_rate_per_s": {"ωB97M-V": -25.8, "PBE0-D3(BJ)": -25.2, "r²SCAN-D4": -26.1, "ωB97M(2)": -26.5, "CCSD(T)": -25.8}, "spread_across_methods_in_powers_of_ten": 1.3, "in_ωB97M-V": {"set_by": "the products' parting", "ΔH_kJ_per_mol": 386, "log10_of_the_prefactor_of_exp(−ΔH/RT)_per_s": 16.8}}, "300 °C": {"log10_of_the_rate_per_s": {"ωB97M-V": -18.3, "PBE0-D3(BJ)": -17.9, "r²SCAN-D4": -18.6, "ωB97M(2)": -18.9, "CCSD(T)": -18.4}, "spread_across_methods_in_powers_of_ten": 1.1, "in_ωB97M-V": {"set_by": "the products' parting", "ΔH_kJ_per_mol": 386, "log10_of_the_prefactor_of_exp(−ΔH/RT)_per_s": 16.8}}, "400 °C": {"log10_of_the_rate_per_s": {"ωB97M-V": -13.1, "PBE0-D3(BJ)": -12.7, "r²SCAN-D4": -13.3, "ωB97M(2)": -13.6, "CCSD(T)": -13.1}, "spread_across_methods_in_powers_of_ten": 0.9, "in_ωB97M-V": {"set_by": "the products' parting", "ΔH_kJ_per_mol": 386, "log10_of_the_prefactor_of_exp(−ΔH/RT)_per_s": 16.8}}}, "species": [{"species": "In(tfac)", "name": "(trifluoroacetylacetonato)indium", "formula": "C5H4F3InO2", "spin": "singlet", "spins_tried": ["singlet", "triplet"], "starts_relaxed": {"by the learned potential": 30, "by DFT, until clearly higher": 4}, "in_PBE0-D3(BJ)": {"bonds_to_the_centre": [{"ligand": "tfac", "count": 1, "binds": "by 2 of its 2 possible donor atoms", "distances_Å": {"In–O": [2.259, 2.265]}, "sum_of_those_bonds'_orders": 0.8, "ligand's_intrinsic_charge_e": -0.54}], "angles_degrees": {"O–In–O": [79]}, "centre's_charge_e": {"intrinsic": 0.54, "Bader": 0.78}, "dipole_moment_D": 3.0, "highest_filled_level_eV": -7.09, "orbital_gap_eV": 5.18, "zero_point_energy_kJ_per_mol": 233.6, "entropy_at_298_K_J_per_mol_K": 456, "strongest_harmonic_infrared_bands_[cm⁻¹,km/mol]": [[1190, 248], [1216, 190], [1326, 385], [1584, 265], [1682, 642]], "atoms_Å": "In 0.000 0.000 0.000; F 4.639 -1.338 0.910; C 3.769 -1.859 1.778; F 3.810 -1.122 2.891; F 4.200 -3.085 2.092; C 2.351 -1.843 1.183; O 1.959 -0.684 0.893; C 1.692 -3.051 1.038; C 0.393 -3.188 0.509; C -0.201 -4.562 0.414; O -0.328 -2.239 0.105; H 2.206 -3.946 1.351; H -1.118 -4.591 1.005; H -0.483 -4.755 -0.622; H 0.477 -5.339 0.759"}}, {"species": "In", "name": "indium atom", "formula": "In", "spin": "doublet", "⟨S²⟩_in_ωB97M-V": 0.753, "spins_tried": ["doublet", "quartet"], "in_PBE0-D3(BJ)": {"centre's_intrinsic_spin_population": 1.0, "dipole_moment_D": 0.0, "highest_filled_level_eV": -3.6, "orbital_gap_eV": 1.68, "zero_point_energy_kJ_per_mol": 0.0, "entropy_at_298_K_J_per_mol_K": 174, "atoms_Å": "In 0.000 0.000 0.000"}}, {"species": "tfac", "name": "the neutral radical of the trifluoroacetylacetonato ligand", "formula": "C5H4F3O2", "smiles": "CC(=O)C=C([O])C(F)(F)F", "spin": "doublet", "⟨S²⟩_in_ωB97M-V": 0.773}], "run_times": ["search over shapes, conformers and spins, with the learned potential OrbMol-v2, 2 runs (14 to 15 atoms): 53 to 84 s each on 4 vCPUs (AMD EPYC).", "PBE0-D3(BJ) relaxations and vibrations, in the DFT code, 2 runs (14 to 15 atoms): 89 to 550 s each on 8 vCPUs (AMD EPYC).", "single points in four functionals, with PBE0's charges and bond orders, in the DFT code, 2 runs (14 to 15 atoms): 87 to 175 s each on 8 vCPUs (AMD EPYC).", "PBE0-D3(BJ) relaxations and vibrations, in the DFT code (1 atoms): 20 s on 4 vCPUs (AMD EPYC).", "single points in four functionals, with PBE0's charges and bond orders, in the DFT code (1 atoms): 30 s on 4 vCPUs (AMD EPYC).", "PBE0 single points without and with spin–orbit coupling, in the DFT code (15 atoms): 19 s on 8 vCPUs (AMD EPYC).", "CCSD(T) in a triple-zeta basis, and MP2 in a quadruple-zeta one, in the DFT code (15 atoms): 695 s on 16 vCPUs (AMD EPYC).", "PBE0 single points without and with spin–orbit coupling, in the DFT code, 2 runs (1 to 14 atoms): 10 to 181 s each on 4 vCPUs (AMD EPYC).", "CCSD(T) in a triple-zeta basis, and MP2 in a quadruple-zeta one, in the DFT code (1 atoms): 14 s on 4 vCPUs (AMD EPYC).", "CCSD(T) in a triple-zeta basis, and MP2 in a quadruple-zeta one, in the DFT code, in which at least one calculation stopped for want of memory (14 atoms): 217 s on 16 vCPUs (AMD EPYC).", "CCSD(T) in a triple-zeta basis, and MP2 in a quadruple-zeta one, in the DFT code (14 atoms): 1,114 s on 32 vCPUs (AMD EPYC).", "PBE0-D3(BJ) single points of the two unrelaxed fragments, in the DFT code (14 atoms): 27 s on 4 vCPUs (AMD EPYC)."]}